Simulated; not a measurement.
{"formula": "NaCuCl3", "space_group": "P-1", "property": "orbital make-up of the electronic states", "method": {"name": "r²SCAN+U+rVV10 (U = 3 eV on Cu), with Löwdin's projections of the states", "program": "our DFT code", "known_error": "In our tests on eleven compounds of Cr to Ni, VASP's U, which acts on other orbitals than our DFT code's, gave the d states 1 to 9 points more of the valence edge, in one made the lowest empty state another band's, and moved the d states' centre up by up to 0.4 eV and the anion's p down by up to 0.6 in the five where those were compared, while another choice of orbitals often changes a share by 10 to 60% of itself."}, "notes": ["Our DFT code projects the states on free atoms' orbitals, made orthogonal by Löwdin's method, and our own script averages over energy, so counts and shares are approximate.", "A shell's centre is the mean energy of the middle 80% of its filled states, over all its element's atoms, and its marks are the means around their 10% and 90% points. Its count includes its share of the bonds, so a formally empty shell has one too.", "Energies are from the valence-band top, and states are counted down to −12 eV, or −17 for Cl 3p. A shell may have gaps between its marks, so its centre is a mean and needn't be a level. Weight in a distant band can pull a mark far out, and the centre too.", "The U lowers the filled states of the shell that it acts on and raises the empty ones, so these figures depend on its size.", "The shares of the highest filled and the lowest empty state are means over any states that are degenerate with them. Those within 0.3 eV can differ, since a flatter band nearby can outweigh that state.", "The rest of the states lies in shells that aren't named, such as most elements' outer s, or in no orbital, as between the atoms. Most metals' empty p shells aren't projected on, so their neighbours' counts and shares take in part of that weight.", "The remaining notes are on the crystal's structure and ground state.", "In our tests on five chlorides and bromides, the gap in r²SCAN with a U was up to 1.5 eV too narrow.", "r²SCAN+U+rVV10 can choose the wrong magnetic order, or give one to a crystal that really has none."], "caution": "The crystal's structure or ground state is in some doubt; see the notes after the results.", "structure": {"cell": {"a": 3.889, "b": 6.847, "c": 8.965, "alpha": 101.86, "beta": 103.41, "gamma": 97.37}, "sites": [["Na", "2i", 0.2658, 0.2834, 0.0569], ["Cu", "2i", 0.0846, 0.8611, 0.3407], ["Cl", "2i", 0.1017, 0.4676, 0.7972], ["Cl", "2i", 0.228, 0.1936, 0.4792], ["Cl", "2i", 0.3724, 0.9386, 0.1574]], "relaxed_in": "r²SCAN+U+rVV10 (U = 3 eV on Cu)", "starting_structure": "a calculated one from the Alexandria database"}, "values": {"filled_shells": {"Cu 3d": {"electrons_per_atom": 9.3, "centre_eV": -3.3, "lower_mark_eV": -4.9, "upper_mark_eV": -1.5}, "Cl 3p": {"electrons_per_atom": 5.6, "centre_eV": -1.82, "lower_mark_eV": -3.9, "upper_mark_eV": -0.5}}, "shares_within_0.3_eV_of_the_valence_band_top_percent": {"Cl 3p": 84, "Cu 3d": 14, "the rest": 2}, "shares_within_0.3_eV_of_the_conduction_band_bottom_percent": {"Cu 3d": 53, "Cl 3p": 44, "the rest": 3}, "shares_of_the_highest_filled_state_percent": {"Cl 3p": 84, "Cu 3d": 14, "the rest": 1}, "shares_of_the_lowest_empty_state_percent": {"Cu 3d": 55, "Cl 3p": 41, "the rest": 4}}, "ground_state": {"method": "r²SCAN+U+rVV10", "program": "our DFT code", "energy_above_hull_meV_per_atom": 36, "magnetic_order": "antiferromagnetic"}, "notes_on_the_results": {"notes": ["The remaining notes are on the crystal's structure and ground state.", "The crystal's relaxation moved far from the starting structure.", "Another structure of this formula, one built by analogy with a form of KCuCl₃, in space group P2_1/c, lies 8 meV per atom below the crystal.", "The electrons with a U may settle in several states, and this is the lowest that a search found in this cell."]}, "run_times": {"this_property": ["Our DFT code, r²SCAN+U+rVV10 single point with density of states (20 atoms, 63 k-points, 450-point k-mesh for the density of states, spin-polarised): 2.8 min on 16 vCPUs (Intel Xeon)."]}}